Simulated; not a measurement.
{"formula": "Pd2SnSb", "space_group": "Pmma", "property": "plasma frequency and Fermi velocity", "method": {"name": "r²SCAN", "program": "The DFT code and BoltzTraP2 26.3.1", "known_error": "In our tests on 28 metals, its plasma frequencies missed the measured ones by 13% in the median and were mostly too high, most of all in the magnets Fe and FeSn, at 1.7 and 2.6 times the measured."}, "notes": ["BoltzTraP2 interpolated the bands from 1428 irreducible k-points. The sums over the Fermi surface are at 300 K, without spin–orbit coupling. The plasma frequency is Drude's, unscreened. All electrons are taken to have one mean free path λ, which isn't calculated. Correlations that make electrons heavier are left out."], "values": {"plasma_frequency_eV": 6.16, "rms_fermi_velocity_1e5_m_per_s": 9.08, "resistivity_times_mean_free_path_1e-16_ohm_m2": 12.3, "lowest_plasma_frequency_eV": 5.92, "highest_plasma_frequency_eV": 6.49, "resistivity_times_mean_free_path_along_best_axis_1e-16_ohm_m2": 11.4, "resistivity_times_mean_free_path_along_worst_axis_1e-16_ohm_m2": 13.9}, "structure": {"cell": {"a": 5.692, "b": 4.076, "c": 7.005}, "sites": [["Pd", "2a", 0, 0, 0], ["Pd", "2d", 0, 0.5, 0.5], ["Sn", "2e", 0.25, 0, 0.3365], ["Sb", "2f", 0.25, 0.5, 0.8325]], "relaxed_in": "r²SCAN", "starting_structure": "a calculated one from the Open Quantum Materials Database"}, "ground_state": {"method": "r²SCAN", "program": "dft", "energy_above_hull_meV_per_atom": 0, "magnetic_order": "none"}, "notes_on_the_results": {"notes": ["The plasma frequency is 6.49 eV along b, 6.05 along a and 5.92 along c, with a root mean square of 6.16. On their own k-mesh, these sums have 0.36 states per eV and atom at the Fermi level.", "The resistivity times λ is 11.4 × 10⁻¹⁶ Ω m² along b, 12.0 along a and 13.9 along c, with a harmonic mean of 12.3.", "The remaining notes are on the crystal's structure and ground state.", "The crystal's relaxation began in space group Pmc2_1 with 8 atoms in the primitive cell, and ended within 0.03 Å of the higher symmetry of space group Pmma."]}, "run_times": {"this_property": ["r²SCAN single point with band energies (8 atoms, 280 k-points, bands at 90 k-points): 71 s on 4 vCPUs (Intel Xeon).", "r²SCAN single point with band energies, 7 runs (8 atoms, 280 k-points): from 15 s to 45 s (both of those: bands at 320 k-points) on 16 vCPUs, summing to 3.0 min.", "BoltzTraP2, band interpolation and Boltzmann transport, 4 runs (8 atoms): from 12 s (7 bands, 555 irreducible k-points) to 23 s (7 bands, 1,428 irreducible k-points) on 4 vCPUs (Intel Xeon), summing to 65 s.", "Together these used 57 vCPU-minutes."]}}